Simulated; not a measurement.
{"formula": "SrBi2Ta2O9", "space_group": "Cmc2_1", "property": "point defect", "of": {"defect": "O vacancy", "site": ["O", "4a", 0, 0.2068, 0.4828]}, "method": {"name": "HSE06 supercell at one k-point, with the atoms relaxed from where r²SCAN left them after a search in PBEsol, and corrected for its size, with r²SCAN's changes of energy in a larger supercell of 252 atoms", "program": "VASP 6.6.1, with our DFT code for the band gap and the permittivities, and pydefect 0.10.1 for the correction", "known_error": "Seven anion vacancies' levels were 0.5 eV from measured ones on average; those tests had no larger supercell and no relaxation in the hybrid."}, "notes": ["An element's sites are numbered in the order in which the structure lists them."], "caution": "Some of these results are doubtful; see the notes after them.", "values": {"stable_charges": null, "transition_levels": null}, "structure": {"cell": {"a": 25.136, "b": 5.553, "c": 5.558}, "sites": [["Sr", "4a", 0, 0.2479, 0], ["Bi", "8b", 0.1999, 0.2819, 0.0865], ["Ta", "8b", 0.0833, 0.2521, 0.4971], ["O", "4a", 0, 0.2068, 0.4828], ["O", "8b", 0.0675, 0.491, 0.7453], ["O", "8b", 0.0836, 0.0132, 0.2252], ["O", "8b", 0.1567, 0.317, 0.4772], ["O", "8b", 0.2502, 0.0203, 0.2954]], "relaxed_in": "r²SCAN", "starting_structure": "a measured one from the Crystallography Open Database"}, "ground_state": {"method": "r²SCAN", "program": "our DFT code", "energy_above_hull_meV_per_atom": 0, "magnetic_order": "none"}, "notes_on_the_results": {"notes": ["Charges from +2 to 0 were calculated, in a supercell of 112 atoms whose images lie 11.1 Å apart. There, at one mean-value k-point, away from Γ, VASP relaxed 17 defect structures with PBEsol, and then, with r²SCAN, the best at each charge that the defect held. A relaxation stops, often at its first step in the second functional, once it is predicted to gain under 4 meV more in the first or 8 meV in the second, and that gain is counted. One that runs out of steps may have up to 50 meV left. The size correction (after Kumagai and Oba) uses a static permittivity of 66 to 86 by axis. Each of three sites of O had its own search through the charges. The numbers here are for the site O1, on which the defect costs least in r²SCAN, to within 0.1 eV, in mid-gap. Of the five sites that O has, only three were calculated.", "VASP then relaxed the perfect cell and two of the defect's structures in HSE06, on the same lattice. The perfect cell's atoms moved by up to 0.05 Å, which gained 0.14 eV, and the defect's structures were given the same moves beforehand. The valence-band top is the perfect cell's highest level, moved by r²SCAN's step from its k-point to the true top. The gap of 3.77 eV is HSE06's by our DFT code on r²SCAN's structure, plus the 0.02 eV by which relaxing widened it at the cell's k-point. These values leave out spin–orbit coupling, which narrows the ground state's gap by 0.02 eV.", "With r²SCAN, VASP also relaxed the states that are stable or nearly so in a larger supercell, of 252 atoms whose images lie 15.1 Å apart, and corrected them likewise. That changed their energies by −0.02 eV at +2. HSE06 wasn't run in that cell, and its energies at those charges are given the same changes.", "Its levels in HSE06 aren't settled, since not every run finished soundly.", "Counting from the valence-band top, the study from r²SCAN's energies, in HSE06's gap of 3.75 eV on r²SCAN's structure, has (+2/+1) shallow, under 0.01 eV from the conduction-band bottom by a hydrogen-like model; (+1/0) shallow, under 0.01 eV from the conduction-band bottom by a hydrogen-like model.", "These further numbers aren't settled. HSE06 has only a state at a charge of +2, and so no level.", "The remaining notes are on the crystal's structure and ground state.", "Without spin–orbit coupling, a wide gap in r²SCAN of an oxide of Bi is typically within about 10% of the measured edge of absorption."]}, "run_times": {"this_property": ["Our DFT code, r²SCAN single point (28 atoms, 36 k-points): 13 s on 4 vCPUs (AMD EPYC).", "Our DFT code, HSE06 single point with band energies (28 atoms, 36 k-points, bands at 3 k-points): 3.7 min on 16 vCPUs (AMD EPYC).", "Our DFT code, r²SCAN single point with band energies (28 atoms, 72 k-points, bands at 4 k-points): 10 s on 16 vCPUs (AMD EPYC).", "Our DFT code, r²SCAN DFPT Γ-point phonons, permittivity and Born charges with their ground state (28 atoms, 48 k-points, further k-points of its own for the field's response): 2.9 min on 16 vCPUs (AMD EPYC).", "pydefect, finite-size charge corrections, 23 runs: 2 to 4 s each on 4 vCPUs, summing to 54 s.", "Its runs, timed or not, include those on the perfect crystal, and the semilocal search for the defect's structures."]}}